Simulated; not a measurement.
{"material": "PtSn₂ on O-terminated diamond(110)", "family": "contacts to diamond", "design": {"semiconductor": "diamond", "face": "(110)", "contact": "PtSn2", "termination": "O"}, "name": "PtSn₂ on O-terminated diamond(110)", "semiconductor": "diamond", "semiconductor_face": "(110)", "contact": "PtSn2", "contact_structure": "relaxed from COD 1539835", "contact_space_group": "Fm-3m", "spin": "none, so any magnetic order is left out", "terminating_element": "O", "segregated_element": null, "method": "Periodic cells of alternating semiconductor and contact, each with two interfaces and its own orientation of the contact, which takes the strain. The learned potential PET-MAD chose each cell's endings and arrangement. Our DFT code then relaxed all but the semiconductor's middle in r²SCAN (PAW, 480 eV). A barrier joins r²SCAN's Fermi level to the bulk's HSE06 band edges through the electrostatic potential in that middle, with spin–orbit coupling in the valence edge. It and the interface energy are means of the cell's two interfaces. The interface energy is against the bulk semiconductor and the strained contact, whose strain energy is the learned potential's, at the chemical potentials given, which are in the middle of any range that is left free, and against the pure element for any added atoms. That with no reservoir has each cell at the potentials that favour it least, of those that the two crystals allow. A relaxation has settled once its forces are under 0.12 eV/Å and the next step promises under 0.03 eV, or once they are under 0.35 eV/Å and two steps have gained under 0.03 eV.", "check_against_measurements": {"summary": "This method failed its comparison with measurements on such contacts. Against published hole barriers of 38 contacts on bare or terminated diamond, it was 0.62 eV off (root mean square), and 0.31 eV too high on average. The difference between two contacts or terminations was 0.66 eV off, which ties with the 0.67 eV of predicting none. Compounds and interface energies are unchecked. That comparison came before terminated faces were made to keep their order, and a rerun of most of those cases was no better. The calculated gap is 5.30 eV, against a measured 5.47 (as quoted by Baumann and Nemanich, Journal of Applied Physics 83, 2072, 1998). So these values are this method's, and aren't known to be a real contact's.", "properties": {}}, "notes": ["with one cell, the barrier is that of the arrangement found, and another search could give a different one", "every interface is clean and at 0 K; the search lets the outer 3 to 4 Å of each crystal mix, which for a reactive metal can take up most or all of the contact, as that may be only 11 Å thick", "the search is short and can miss the lowest arrangement, and the barriers have no image lowering or band bending", "the k-mesh is shifted to leave out the zone's centre, so states at a band's very edge aren't sampled; a negative barrier means that the Fermi level lies in the band, and its size is rough", "VASP supplied the band edges' small steps from the k-mesh to the true extrema, and the spin–orbit shift", "each face has one terminating atom for each of its outer atoms, and the search favoured arrangements that keep that layer on it under the contact"], "electron_barrier_eV": 4.03, "hole_barrier_eV": 1.27, "hse06_band_gap_eV": 5.3, "interface_energy_J_per_m2": 1.43, "interface_energy_with_no_reservoir_J_per_m2": 1.43, "values_are": "means over the cells", "cells_without_a_result": 0, "barrier_standard_error_eV": 0.52, "barrier_standard_error_is": "from the 0.52 eV by which such a contact's cells usually scatter", "chemical_potentials_against_the_elements_eV": {"C": 0.0, "Pt": -0.78, "Sn": -0.39}, "cells": [{"contact_face": "(110)", "contact_strains_percent": [-4.8, -4.8], "area_angstrom2": 26.9, "formula": "C78O12Pt6Sn12", "electron_barrier_eV": 4.03, "hole_barrier_eV": 1.27, "interface_energy_J_per_m2": 1.43, "rough_electron_barriers_at_the_semiconductors_upper_and_lower_faces_from_the_field_in_its_middle_eV": [3.94, 4.11], "k_mesh": [6, 4, 1], "largest_force_eV_per_angstrom": 0.34, "relaxation_settled": true, "thickest_mixed_layer_angstrom": 0.0, "contact_atoms": 18, "contact_atoms_over_3.6_angstrom_from_the_semiconductors": 15, "structure_from_the_learned_potential": {"lattice_angstrom": [[2.518, 3.561, 0.0], [-5.035, 3.561, 0.0], [-2.557, -0.266, 35.224]], "species": ["Sn", "Sn", "Pt", "Pt", "Sn", "Sn", "O", "O", "O", "O", "O", "O", "C", "C", "C", "C", "C", "C", "C", "C", "C", "C", "C", "C", "C", "C", "C", "C", "C", "C", "C", "C", "C", "C", "C", "C", "C", "C", "C", "C", "C", "C", "C", "C", "C", "C", "C", "C", "C", "C", "C", "C", "C", "C", "C", "C", "C", "C", "C", "C", "C", "C", "C", "C", "C", "C", "C", "C", "C", "C", "C", "C", "C", "C", "C", "C", "C", "C", "C", "C", "C", "C", "C", "C", "C", "C", "C", "C", "C", "C", "O", "O", "O", "O", "O", "O", "Sn", "Sn", "Pt", "Sn", "Pt", "Sn", "Pt", "Sn", "Sn", "Pt", "Sn", "Sn"], "cartesian_positions_angstrom": [[-1.443, 3.112, -12.928], [-2.968, 6.331, -12.594], [0.398, 4.529, -11.55], [-3.394, 3.953, -11.315], [-1.49, 5.186, -9.793], [-0.315, 1.121, -9.577], [-2.565, 6.388, -8.466], [0.039, 2.774, -8.477], [-2.758, 3.32, -8.035], [-3.681, 4.44, -7.974], [-1.053, 4.613, -7.946], [1.1, 4.572, -7.915], [0.019, 2.56, -7.074], [-2.519, 6.161, -7.016], [-1.279, 1.801, -6.884], [-1.247, 5.337, -6.851], [-3.726, 5.287, -6.852], [-2.56, 2.691, -6.795], [-0.008, 0.014, -5.719], [0.018, 3.563, -5.73], [1.253, 4.46, -5.651], [-1.256, 4.43, -5.645], [-3.777, 4.44, -5.63], [-2.52, 3.574, -5.614], [-2.517, 6.22, -4.428], [0.005, 2.664, -4.432], [-1.253, 5.332, -4.401], [-1.257, 1.779, -4.397], [1.254, 1.781, -4.402], [-2.519, 2.663, -4.384], [-2.518, 3.561, -3.147], [-1.259, 4.451, -3.147], [-2.518, 7.121, -3.147], [-3.777, 4.451, -3.147], [0.0, 3.561, -3.147], [-1.259, 0.89, -3.147], [-1.259, 5.341, -1.888], [-2.518, 2.67, -1.888], [-3.777, 5.341, -1.888], [-2.518, 6.231, -1.888], [-1.259, 1.78, -1.888], [0.0, 2.67, -1.888], [-2.518, 3.561, -0.629], [-1.259, 4.451, -0.629], [-2.518, 7.121, -0.629], [-3.777, 4.451, -0.629], [0.0, 3.561, -0.629], [1.259, 4.451, -0.629], [-1.259, 5.341, 0.629], [-2.518, 2.67, 0.629], [-3.777, 5.341, 0.629], [-2.518, 6.231, 0.629], [-1.259, 1.78, 0.629], [0.0, 2.67, 0.629], [-2.518, 3.561, 1.888], [-1.259, 4.451, 1.888], [-2.518, 7.121, 1.888], [-3.777, 4.451, 1.888], [0.0, 3.561, 1.888], [1.259, 4.451, 1.888], [-1.259, 5.341, 3.147], [-2.518, 2.67, 3.147], [-3.777, 5.341, 3.147], [-2.518, 6.231, 3.147], [-1.259, 1.78, 3.147], [0.0, 2.67, 3.147], [1.257, 4.448, 4.374], [2.52, 3.554, 4.404], [-0.0, 3.563, 4.409], [-3.778, 4.448, 4.412], [-2.525, 3.564, 4.413], [-1.261, 4.444, 4.43], [-1.275, 1.782, 5.596], [-2.514, 2.675, 5.665], [-0.011, 2.655, 5.662], [-2.504, 6.216, 5.668], [-3.765, 5.335, 5.68], [-1.251, 5.343, 5.723], [1.245, 4.449, 6.773], [-0.016, 0.028, 6.857], [-0.022, 3.566, 6.93], [-2.484, 3.524, 6.962], [-3.746, 4.414, 6.953], [-1.252, 4.438, 7.028], [-1.179, 1.642, 8.018], [-0.037, 2.54, 8.113], [1.223, 1.835, 8.126], [-2.361, 2.601, 8.199], [-2.87, 6.583, 8.198], [-0.984, 5.288, 8.542], [1.574, 4.111, 8.897], [-1.919, 6.178, 9.026], [-2.238, 3.438, 9.25], [-3.931, 5.058, 9.514], [0.063, 2.611, 9.608], [-0.567, 4.727, 9.718], [-2.442, 2.56, 11.073], [2.359, 3.381, 12.395], [-0.236, 2.488, 12.604], [-1.652, 3.63, 14.569], [-1.678, 6.32, 14.97], [0.826, 1.878, 14.938], [-0.388, 2.741, 17.254], [2.171, 3.604, 17.348], [-0.413, 5.431, 17.203], [-1.615, 6.276, 19.619], [-1.567, 3.573, 19.681], [0.832, 1.877, 19.793]]}, "structure_relaxed_in_r2scan": {"lattice_angstrom": [[2.518, 3.561, 0.0], [-5.035, 3.561, 0.0], [-2.482, -0.527, 35.225]], "species": ["Sn", "Sn", "Pt", "Pt", "Sn", "Sn", "O", "O", "O", "O", "O", "O", "C", "C", "C", "C", "C", "C", "C", "C", "C", "C", "C", "C", "C", "C", "C", "C", "C", "C", "C", "C", "C", "C", "C", "C", "C", "C", "C", "C", "C", "C", "C", "C", "C", "C", "C", "C", "C", "C", "C", "C", "C", "C", "C", "C", "C", "C", "C", "C", "C", "C", "C", "C", "C", "C", "C", "C", "C", "C", "C", "C", "C", "C", "C", "C", "C", "C", "C", "C", "C", "C", "C", "C", "C", "C", "C", "C", "C", "C", "O", "O", "O", "O", "O", "O", "Sn", "Sn", "Pt", "Sn", "Pt", "Sn", "Pt", "Sn", "Sn", "Pt", "Sn", "Sn"], "cartesian_positions_angstrom": [[-1.446, 3.216, -12.952], [-3.057, 6.309, -12.643], [0.428, 4.603, -11.594], [-3.46, 3.948, -11.344], [-1.513, 5.114, -9.803], [-0.333, 1.084, -9.544], [-2.572, 6.369, -8.482], [-0.004, 2.779, -8.486], [-2.731, 3.325, -8.044], [-3.706, 4.422, -7.961], [-1.014, 4.612, -7.95], [1.128, 4.517, -7.876], [0.01, 2.568, -7.068], [-2.52, 6.151, -7.016], [-1.283, 1.793, -6.878], [-1.235, 5.328, -6.855], [-3.732, 5.285, -6.859], [-2.558, 2.696, -6.81], [-0.012, 0.014, -5.722], [0.011, 3.563, -5.73], [1.248, 4.461, -5.648], [-1.255, 4.435, -5.64], [-3.781, 4.442, -5.626], [-2.517, 3.578, -5.615], [-2.522, 6.221, -4.43], [-0.003, 2.664, -4.431], [-1.254, 5.332, -4.4], [-1.26, 1.773, -4.394], [1.249, 1.779, -4.4], [-2.518, 2.663, -4.387], [-2.518, 3.561, -3.147], [-1.259, 4.451, -3.147], [-2.518, 7.121, -3.147], [-3.777, 4.451, -3.147], [0.0, 3.561, -3.147], [-1.259, 0.89, -3.147], [-1.259, 5.341, -1.888], [-2.518, 2.67, -1.888], [-3.777, 5.341, -1.888], [-2.518, 6.231, -1.888], [-1.259, 1.78, -1.888], [0.0, 2.67, -1.888], [-2.518, 3.561, -0.629], [-1.259, 4.451, -0.629], [-2.518, 7.121, -0.629], [-3.777, 4.451, -0.629], [0.0, 3.561, -0.629], [1.259, 4.451, -0.629], [-1.259, 5.341, 0.629], [-2.518, 2.67, 0.629], [-3.777, 5.341, 0.629], [-2.518, 6.231, 0.629], [-1.259, 1.78, 0.629], [0.0, 2.67, 0.629], [-2.518, 3.561, 1.888], [-1.259, 4.451, 1.888], [-2.518, 7.121, 1.888], [-3.777, 4.451, 1.888], [0.0, 3.561, 1.888], [1.259, 4.451, 1.888], [-1.259, 5.341, 3.147], [-2.518, 2.67, 3.147], [-3.777, 5.341, 3.147], [-2.518, 6.231, 3.147], [-1.259, 1.78, 3.147], [0.0, 2.67, 3.147], [1.255, 4.448, 4.374], [2.52, 3.554, 4.403], [-0.002, 3.56, 4.408], [-3.777, 4.45, 4.411], [-2.522, 3.564, 4.411], [-1.26, 4.452, 4.43], [-1.28, 1.782, 5.597], [-2.518, 2.679, 5.663], [-0.016, 2.655, 5.663], [-2.512, 6.222, 5.672], [-3.767, 5.332, 5.686], [-1.258, 5.349, 5.722], [1.238, 4.446, 6.773], [-0.017, 0.03, 6.864], [-0.032, 3.566, 6.936], [-2.494, 3.53, 6.954], [-3.754, 4.423, 6.964], [-1.26, 4.45, 7.034], [-1.187, 1.646, 8.008], [-0.046, 2.537, 8.111], [1.217, 1.842, 8.145], [-2.362, 2.61, 8.196], [-2.87, 6.579, 8.203], [-0.97, 5.319, 8.58], [1.545, 4.112, 8.896], [-1.913, 6.201, 9.043], [-2.204, 3.488, 9.217], [-3.948, 5.06, 9.539], [0.046, 2.587, 9.626], [-0.551, 4.777, 9.802], [-2.21, 2.618, 11.016], [2.53, 3.353, 12.432], [-0.059, 2.466, 12.645], [-1.489, 3.648, 14.578], [-1.518, 6.327, 14.948], [1.001, 1.85, 14.964], [-0.265, 2.726, 17.232], [2.296, 3.597, 17.325], [-0.296, 5.412, 17.177], [-1.56, 6.279, 19.627], [-1.514, 3.578, 19.602], [0.91, 1.866, 19.797]]}}], "run_times": ["structure search with the learned potential PET-MAD (108 atoms): 673 s on 16 vCPUs (AMD EPYC).", "r²SCAN relaxation in our DFT code (108 atoms): 225 s on 16 vCPUs (Intel Xeon).", "r²SCAN single point in our DFT code (108 atoms): 210 s on 16 vCPUs (Intel Xeon)."]}